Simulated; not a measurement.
{"formula": "ZnSb2O6", "space_group": "P-31m", "property": "effective masses", "method": {"name": "r²SCAN without spin–orbit coupling or phonons, as the bare bands' conductivity masses, averaged over each edge's carriers at 300 K", "program": "The DFT code and BoltzTraP2 26.3.1", "known_error": "We have no test on bands as narrow as its holes', whose masses depend strongly on the functional, and whose real carriers often hop as small polarons, while in our tests the electrons' masses of 12 semiconductors were 8% off HSE06's."}, "notes": ["A carrier's mass is the harmonic mean over directions.", "The distance to the next band is the least at one k-point, among the states within 0.1 eV of the edge.", "Coordinates of k are in the reciprocal axes of the conventional cell.", "The remaining notes are on the crystal's structure and ground state.", "The gap of an oxide of Zn, Cd, In or tetravalent Sn in r²SCAN is often half the real one."], "caution": "The crystal's structure or ground state is in some doubt; see the notes after the results.", "structure": {"cell": {"a": 5.186, "c": 4.493}, "sites": [["Zn", "1a", 0, 0, 0], ["Sb", "2d", "1/3", "2/3", 0.5], ["O", "6k", 0.3514, 0, 0.2632]], "relaxed_in": "r²SCAN", "starting_structure": "a calculated one from the Open Quantum Materials Database"}, "values": {"electron_mass_mₑ": 0.26, "electron_masses_by_direction_mₑ": {"in the ab plane": 0.25, "along c": 0.29}, "electron_density_of_states_mass_mₑ": 0.26, "effective_density_of_conduction_states_at_300_K_per_cm3": 3.3e+18, "conduction_bottom_at": "Γ", "distance_to_the_next_conduction_band_eV": 3.97, "hole_mass_mₑ": 3.4, "hole_masses_by_direction_mₑ": {"in the ab plane": 12, "along c": 1.4}, "hole_density_of_states_mass_mₑ": 11, "effective_density_of_valence_states_at_300_K_per_cm3": 9e+20, "valence_top_at": "near k = (0.35, 0.31, 0.32)", "distance_to_the_next_valence_band_eV": 0.18}, "ground_state": {"method": "r²SCAN", "program": "dft", "energy_above_hull_meV_per_atom": 79, "magnetic_order": "none"}, "notes_on_the_results": {"notes": ["The remaining notes are on the crystal's structure and ground state.", "The crystal lies 79 meV per atom above another structure of this formula, a measured one (COD 9004697) in space group P4_2/mnm."]}, "run_times": {"this_property": ["r²SCAN single point with band energies, 2 runs (9 atoms, 96 k-points): 5 s (bands at 1 k-point) and 11 s (bands at 70 k-points) on 4 vCPUs (AMD EPYC).", "r²SCAN single point with band energies, 4 runs (9 atoms, 96 k-points): from 6 s (bands at 259 k-points) to 7 s (bands at 320 k-points) on 16 vCPUs (AMD EPYC), summing to 27 s.", "BoltzTraP2, band interpolation and Boltzmann transport (9 atoms, 5 bands, 577 irreducible k-points): 12 s on 4 vCPUs (AMD EPYC).", "Together these used 9.1 vCPU-minutes."]}}